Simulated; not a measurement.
{"formula": "BaB2Se4", "space_group": "Cccm", "property": "point defect", "of": {"defect": "Br on Se's site", "site": ["Se", "8l", 0.2495, 0.8894, 0]}, "method": {"name": "HSE06 supercell at one k-point, with the atoms held where r²SCAN+rVV10 left them after a search in PBEsol, and corrected for its size", "program": "VASP 6.6.1, with our DFT code for the band gap and the permittivities, and pydefect 0.10.1 for the correction"}, "notes": ["Charges from +1 to −1 were calculated, in a supercell of 56 atoms whose images lie 11.1 Å apart. There, at one mean-value k-point, away from Γ, VASP relaxed 14 defect structures with PBEsol, and then, with r²SCAN+rVV10, the best at each charge that the defect held. A relaxation stops, often at its first step in the second functional, once it is predicted to gain under 4 meV more in the first or 8 meV in the second, and that gain is counted. One that runs out of steps may have up to 50 meV left. The size correction (after Kumagai and Oba) uses a static permittivity of 7.5 to 9.9 by axis. Of two sites it is on the one that is lowest at a charge of +1, by 0.01 eV in PBEsol. Its other charges were started only there, and on another site its levels may differ.", "Only the nearest neighbours are listed, so longer bonds may be left out.", "The remaining notes are on the crystal's structure and ground state.", "The crystal lies 16 meV per atom above another structure of this formula, one built by analogy with a form of BaB₂S₄, in space group Cc.", "The gap in r²SCAN+rVV10 is typically 20 to 30% too narrow, by our tests."], "caution": "Some of these results are doubtful; see the notes after them.", "values": {"host_band_gap_eV": 2.54, "stable_charges": [1, 0], "transition_levels": [{"charges": "+1/0", "above_valence_band_eV": 2.14, "below_conduction_band_eV": 0.4}]}, "structure": {"cell": {"a": 5.542, "b": 11.079, "c": 11.089}, "sites": [["Ba", "4a", 0, 0, 0.25], ["B", "8l", 0.0002, 0.2517, 0], ["Se", "8k", 0.25, 0.25, 0.1393], ["Se", "8l", 0.2495, 0.8894, 0]], "relaxed_in": "r²SCAN+rVV10", "starting_structure": "a calculated one, made by putting other elements into a structure from the Materials Project or the Crystallography Open Database and relaxing it with the learned potential PET-OMat"}, "ground_state": {"method": "r²SCAN+rVV10", "program": "our DFT code", "energy_above_hull_meV_per_atom": 16, "magnetic_order": "none"}, "notes_on_the_results": {"notes": ["VASP then ran HSE06 on four of the defect's structures and on the perfect cell, with the atoms held. Those are the states that were stable in r²SCAN or might become so, and the hybrid hasn't tested any other charge. The valence-band top is the perfect cell's highest level, moved by r²SCAN's step from its k-point to the true top, and the gap of 2.5 eV is HSE06's by our DFT code.", "As the Fermi level rises through the gap, the defect's charge goes from +1 to 0. (+1/0) lies 2.14 eV above the valence-band top and 0.40 eV below the conduction-band bottom. No negative state was found to be stable in the gap.", "Counting from the valence-band top, the study from r²SCAN+rVV10's energies, in the same gap, has (+1/0) at 1.99 eV.", "At a charge of +1, it has 1 B at 2.08 Å, where Se had 2 B at 2.08 Å (of which 1 B is now 3.14 Å away), and lies 0.4 Å off the site. At a charge of 0, with one unpaired electron and 64% of the atoms' spin on one B, it has 1 B at 2.08 Å, where Se had 2 B at 2.08 Å (of which 1 B is now 3.40 Å away), and lies 0.4 Å off the site, and one B atom has moved 0.9 Å away from the defect's site.", "At a charge of −1 the extra electrons spread widely from each of the search's usual starting structures that settled in PBEsol, whose conduction band lies too low. So four distorted starting structures were relaxed again at a k-point where that band lies 0.54 eV higher. The lowest structure that kept those electrons localised was relaxed in r²SCAN+rVV10 at the usual k-point, and kept them there too.", "HSE06 often makes so wide a gap too narrow, by a few tenths of an eV or, in the widest, by over 2 eV, so levels may lie further from one edge or both than is given, and one just inside the true gap may be missed."], "on_the_method": {"known_error": "Twenty donors' levels were 0.13 eV from measured ones on average, but the eight deeper than 0.1 eV were 0.3 off and the worst 1.2."}}, "run_times": {"this_property": ["Our DFT code, r²SCAN single point, 2 runs (14 atoms): 9 s (24 k-points) and 20 s (144 k-points) on 4 vCPUs (AMD EPYC).", "Our DFT code, r²SCAN single point with band energies (14 atoms, 24 k-points, bands at 56 k-points): 12 s on 16 vCPUs (AMD EPYC).", "Our DFT code, r²SCAN single point with band energies, 2 runs (14 atoms): 12 s (81 k-points, bands at 4 k-points) and 13 s (24 k-points, bands at 8 k-points) on 4 vCPUs.", "Our DFT code, HSE06 single point with band energies (14 atoms, 24 k-points, bands at 1 k-point): 96 s on 16 vCPUs (Intel Xeon).", "Our DFT code, r²SCAN DFPT Γ-point phonons, permittivity and Born charges with their ground state (14 atoms, 48 k-points, further k-points of its own for the field's response): 2.6 min on 16 vCPUs (Intel Xeon).", "pydefect, finite-size charge corrections, 23 runs: 2 to 3 s each on 4 vCPUs (AMD EPYC), summing to 53 s.", "Its runs, timed or not, include those on the perfect crystal, and the semilocal search for the defect's structures."]}}